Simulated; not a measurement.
{"step": "Ti(N(CH3)2)2CpN* → Ti(N(CH3)2)2(Cp)* + N*", "abbreviations": {"Cp": "cyclopentadienyl, C5H5"}, "face": "TiN(100)", "about": "Part of a network of reactions for the thermal atomic layer deposition of TiN on itself. The slab was cut from the crystal at rev-vdW-DF2's lattice (a = 4.230 Å), and is 6.4 Å thick, with its lowest 50% of atoms held and N and Ti outermost. In rev-vdW-DF2 it had the lowest surface energy of 6 endings with the film's own formula, of 6 low-index faces that aren't polar, each in its smallest cell. In rev-vdW-DF2's tests of this slab with Cl, CO and an adatom, a finer k-mesh than the energies' moved an energy of adsorption by up to 0.03 eV (1.4%), a wider cell (where the site was the same) by 0.010 eV (0.5%), and more held layers by 0.12 eV (6.2%), where the percentages are of those energies' mean size. Its low work function can bring the program's warning of density in the vacuum, but 7.5 Å more vacuum moved the energies of NH₃, NH₂ and Br by under 0.001 eV (0.1% of their binding). Vibrations are taken on a rigid slab, so by the reduced mass the stretch of a bond to one of its N, other than H's, can be a quarter or more too low.", "method": "Plane-wave PAW DFT in our DFT code. rev-vdW-DF2 made the structures and vibrations, from starts that learned potentials proposed, and r²SCAN+rVV10, optB88-vdW and RPBE are single points on those structures. optB88-vdW is close kin to rev-vdW-DF2, so their agreement shows little, and RPBE has no dispersion, so it binds large fragments too weakly. A star marks what is adsorbed. Each fragment is alone in its cell on a clean face, where a film that grows is crowded and rough. Energies are electronic, with no zero-point energy unless they say so. The slab is Ti60N60, with its lowest 60 atoms held, in a cell of 1.34 nm² by 25 Å, with a dipole correction. Its k-mesh is 2×2 shifted for structures and 2×2 shifted for energies, which are extrapolated from a Gaussian smearing of 0.2 eV. Each energy had a search for lower electronic states. rev-vdW-DF2's also tested for a magnet, and the other methods have spin only where it found one. Wavenumbers are with the slab held still, so by the reduced mass the stretch of a bond to one of its atoms is too low, by up to about half where that atom is much the lighter. Reactants and products are each at their lowest found, and apart, from runs that aren't among those timed here. Atoms count as bonded within 1.22 times the sum of their covalent radii plus 0.1 Å, and hollows of different stacking aren't told apart.", "search": "The learned potential PET-MAD began 18 scans and 40 guesses with the bonds half made, and refined the lowest, which it also tried at 24 other places. Another learned potential climbed from 32 copies of the lowest tops. DFT tried 2 of the lowest paths, and a lower one may exist. Moves between sites and conformers are taken to be faster than the step. One calculator jumped between all these structures, which is the likely cause of any warning on its trajectory's energy.", "known_errors": ["Against 15 barriers of small molecules on Ru, Rh, Ir and NiAl, derived from measurements (three are those of functionals that match molecular beams, one of them RPBE), the mean absolute error was 0.41 eV (46% of the mean size) in rev-vdW-DF2, 0.50 (55%) in r²SCAN+rVV10, 0.35 (39%) in optB88-vdW and 0.16 (18%) in RPBE. On average rev-vdW-DF2 put the 7 from the gas 0.56 eV (77%) too low, the 5 splittings on the surface 0.29 eV (31%) too low and the 3 recombinations 0.28 eV (22%) too high. In rev-vdW-DF2, 29 differences between them of over 0.2 eV (0.87 on average) were 58% off, and 86% had the right sign. So rev-vdW-DF2 missed our pass mark (0.2 eV and 25%, with differences under 50% off and 85% right in sign). RPBE met it. Trends between faces are barely tested. No measured case had a halogen, a precursor or a large ligand, or was on Mo or a silicide.", "In all 26 whole reactions that were checked against tabulated enthalpies (of metal halides, carbonyls and RuO₄), all four methods put the way from the gaseous precursor to the film too far uphill, by a mean 1.6 to 1.9 eV a molecule (47% to 57% of the mean size). Their spread doesn't show this error, and how it's shared among the steps is unknown.", "A random 162 steps were searched again on PET-MAD alone, about three times as hard and from another seed. In rev-vdW-DF2 its top was over 0.1 eV lower (about 14% of a typical barrier) in 24, and that much higher in 11. Only 10 of the lower ones were converged saddles that lead to the products, and those were at most 0.5 eV lower.", "As a test of the program alone, VASP made r²SCAN+rVV10 single points on the same structures for 1099 steps of smaller fragments without spin. Its barriers differed from our DFT code's by a mean 0.004 eV (0.6% of their mean size), and by at most 0.03."], "outcome": "The top is a saddle that was converged on DFT's forces, with a negative curvature along its mode. DFT relaxations from its two sides gave the structures before and after it. Those could stop at 0.05 eV/Å, so either may be a shelf and no true minimum. It's the highest point of a path of several stages, not all of which DFT followed.", "top_above_the_reactants_eV": {"rev-vdW-DF2": 2.31, "r²SCAN+rVV10": 2.59, "optB88-vdW": 2.42, "RPBE": 2.37, "range": "0.28 eV, 12% of their mean size (0.28 eV without RPBE)"}, "reaction_energy_eV": {"rev-vdW-DF2": 1.42, "r²SCAN+rVV10": 1.68, "optB88-vdW": 1.58, "RPBE": 1.53, "range": "0.26 eV, 17% of their mean size (0.26 eV without RPBE)", "signs": "agree"}, "rates": {"about": "By transition-state theory, at kT/h over the highest in free energy of the top and the two sides, with no tunnelling, diffusion or count of equivalent paths. Where two fragments meet, a constant is per site, and is to be multiplied by both coverages. The adsorbate's atoms vibrate harmonically on a rigid slab, with imaginary modes and those under 50 cm⁻¹ raised to that, which understates the entropy of what is loosely bound.", "°C": [200, 300, 400], "forward": {"rev-vdW-DF2_zero_point_change_to_the_top_eV": 0.04, "rev-vdW-DF2_prefactor_over_the_top_at_300_°C_per_s": "4.7e+12", "log10_rate_constant_per_s": {"rev-vdW-DF2": [-12.4, -8.0, -4.9], "r²SCAN+rVV10": [-15.4, -10.5, -7.1], "optB88-vdW": [-13.6, -9.0, -5.8], "RPBE": [-13.0, -8.6, -5.4], "range": [3.0, 2.5, 2.2], "range_without_RPBE": [3.0, 2.5, 2.2]}}, "backward": {"rev-vdW-DF2_zero_point_change_to_the_top_eV": -0.01, "rev-vdW-DF2_prefactor_over_the_top_at_300_°C_per_s": "3.9e+12", "log10_rate_constant_per_s": {"rev-vdW-DF2": [3.2, 4.9, 6.0], "r²SCAN+rVV10": [2.9, 4.7, 5.9], "optB88-vdW": [3.7, 5.3, 6.4], "RPBE": [3.7, 5.3, 6.4], "range": [0.8, 0.6, 0.5], "range_without_RPBE": [0.8, 0.6, 0.5]}}}, "in_rev-vdW-DF2": {"apart": {"Ti(N(CH3)2)2CpN*": "Ti to 1 N and 4 Ti; N to 1 Ti (×3)", "Ti(N(CH3)2)2(Cp)*": "Ti to 1 N and 4 Ti; N to 1 Ti (×2)", "N*": "N to 1 N and 2 Ti"}, "along_the_path": {"before": {"eV_against_the_top_on_the_structures_mesh": -0.44, "parting_Ti1–N30_Å": 2.13, "bonded": "Ti to 1 N and 2 Ti; N to 1 Ti (×2); N to 1 N and 2 Ti"}, "top": {"eV_against_the_top_on_the_structures_mesh": 0.0, "parting_Ti1–N30_Å": 3.13, "bonded": "Ti to 1 N and 3 Ti; N to 1 Ti (×2); N to 1 N and 3 Ti"}, "after": {"eV_against_the_top_on_the_structures_mesh": -0.29, "parting_Ti1–N30_Å": 3.71, "bonded": "Ti to 1 N and 3 Ti; N to 1 Ti (×2); N to 1 N and 2 Ti"}}, "at_the_top": {"bonds_to_the_slab_Å": {"Ti1–N(s)": [2.22], "Ti1–Ti(s)": [2.76, 3.14, 3.19], "N6–Ti(s)": [2.23], "N15–Ti(s)": [2.21], "N30–N(s)": [1.35], "N30–Ti(s)": [2.13, 2.4, 2.52]}, "own_bonds_Å": {"Ti1–N6": 2.18, "C2–N6": 1.46, "N6–C7": 1.47, "Ti1–N15": 2.21, "C11–N15": 1.47, "N15–C16": 1.47, "Ti1–C20": 2.43, "Ti1–C22": 2.44, "C20–C22": 1.42, "Ti1–C24": 2.42, "C22–C24": 1.41, "Ti1–C26": 2.4, "C24–C26": 1.42, "Ti1–C28": 2.4, "C20–C28": 1.42, "C26–C28": 1.42}, "bader_charge_e": -0.93, "bader_charges_e": {"Ti1": 1.52, "C2": 0.32, "N6": -1.14, "C7": 0.33, "C11": 0.32, "N15": -1.14, "C16": 0.33, "C20": -0.14, "C22": -0.13, "C24": -0.14, "C26": -0.12, "C28": -0.16, "N30": -0.75}, "work_function_eV": {"clean": 3.18, "with_it": 3.18}, "d_band_centre_of_the_bonded_atoms_when_clean_eV": 0.79, "largest_move_of_a_slab_atom_Å": 0.28, "wavenumbers_cm-1": "115i 63 72 81 122 125 141 146 180 194 210 219 231 243 253 257 268 282 297 306 320 328 344 355 397 429 452 475 498 587 592 780 784 793 798 830 834 877 880 898 904 1005 1009 1017 1027 1056 1059 1063 1067 1087 1103 1114 1116 1138 1179 1183 1251 1368 1371 1374 1377 1388 1399 1401 1415 1425 1428 1429 1433 1436 1442 1447 1451 2826 2838 2857 2880 2883 2887 2901 2906 2923 2972 3017 3022 3126 3140 3146 3163 3192", "structure_Å": "Ti1 0.00 0.00 2.28; C2 2.84 0.01 2.76; H3 2.68 -0.96 2.25; H4 3.90 0.29 2.55; H5 2.73 -0.17 3.84; N6 1.92 1.04 2.28; C7 2.26 2.27 2.99; H8 3.31 2.56 2.77; H9 1.62 3.10 2.66; H10 2.18 2.16 4.09; C11 0.77 -2.90 2.86; H12 1.75 -2.59 2.47; H13 0.77 -2.77 3.96; H14 0.70 -3.99 2.66; N15 -0.34 -2.18 2.23; C16 -1.56 -2.83 2.75; H17 -2.46 -2.37 2.31; H18 -1.64 -2.76 3.85; H19 -1.55 -3.90 2.49; C20 -2.03 -0.03 3.62; H21 -2.86 -0.68 3.35; C22 -0.96 -0.35 4.49; H23 -0.80 -1.29 5.01; C24 -0.11 0.77 4.57; H25 0.80 0.84 5.16; C26 -0.65 1.78 3.74; H27 -0.24 2.77 3.56; C28 -1.84 1.28 3.14; H29 -2.51 1.84 2.50; N30 -0.38 2.86 1.07; Ti(s) 1.83 1.42 0.08; Ti(s) -1.31 0.78 -0.02; Ti(s) -0.46 -2.14 0.02; N(s) 0.59 -0.30 0.16; Ti(s) -1.96 3.71 -0.09; Ti(s) 0.98 4.46 -0.10; N(s) -0.09 2.58 -0.21"}}, "notes": ["Whatever has over nine atoms other than H is in a wider cell than the rest. Each energy is taken against its own cell's clean slab."], "run_times": ["a search for a fragment's poses with the learned potential PET-MAD (150 atoms): 1,337 s on 16 vCPUs (AMD EPYC).", "a search for a step's saddles with the learned potential PET-MAD (150 atoms): 3,480 s on 16 vCPUs (AMD EPYC).", "rev-vdW-DF2 search for a saddle and its ends in our DFT code, with the learned potential PET-MAD choosing the steps (150 atoms): 8,303 s on 16 vCPUs (Intel Xeon).", "rev-vdW-DF2 relaxation of a slab in our DFT code (120 atoms): 53 s on 16 vCPUs (AMD EPYC).", "rev-vdW-DF2 single point on a slab in our DFT code, with a search for lower electronic states, 3 runs (120 to 150 atoms): 85 to 959 s each on 16 vCPUs (AMD EPYC, Intel Xeon).", "r²SCAN+rVV10 single point on a slab in our DFT code, with a search for lower electronic states, 2 runs (120 to 150 atoms): 260 to 297 s each on 16 vCPUs (AMD EPYC, Intel Xeon).", "optB88-vdW single point on a slab in our DFT code, with a search for lower electronic states, 2 runs (120 to 150 atoms): 63 to 169 s each on 16 vCPUs (AMD EPYC, Intel Xeon).", "RPBE single point on a slab in our DFT code, with a search for lower electronic states, 2 runs (120 to 150 atoms): 45 to 153 s each on 16 vCPUs (Intel Xeon).", "searches for saddles and their ends with a learned potential, and not DFT (150 atoms): 22 s on one shared H100.", "rev-vdW-DF2 force constants of an adsorbate by finite differences in our DFT code, 5 runs (150 atoms): 1,666 to 3,108 s each on 16 vCPUs (AMD EPYC, Intel Xeon)."]}